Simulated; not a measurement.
{"formula": "Cs(NH3)NH2", "space_group": "Pnma", "property": "point defect", "of": {"defect": "Ca on Cs's site"}, "method": {"name": "r²SCAN supercell at one k-point, searched from several starting structures in PBEsol, corrected for its size, and set against HSE06's band edges", "program": "VASP 6.6.1, with our DFT code for the band edges and the permittivity, and pydefect 0.10.1 for the correction"}, "notes": ["Charges from +1 to −1 were calculated, in a supercell of 128 atoms whose images lie 12.2 Å apart. There, at one mean-value k-point, away from Γ, VASP relaxed eleven defect structures with PBEsol, and then, with r²SCAN, the best at each charge that the defect held. A relaxation stops, often at its first step in the second functional, once it is predicted to gain under 4 meV more in the first or 8 meV in the second, and that gain is counted. One that runs out of steps may have up to 50 meV left. The size correction (after Kumagai and Oba) uses a static permittivity of 5.5 to 9.7 by axis.", "The remaining notes are on the crystal's structure and ground state.", "The gap in r²SCAN is typically 20 to 30% too narrow, by our tests."], "caution": "Some of these results are doubtful; see the notes after them.", "values": {"host_band_gap_eV": 3.93, "stable_charges": [1, 0], "transition_levels": [{"charges": "+1/0", "above_valence_band_eV": 3.66, "below_conduction_band_eV": 0.27}], "formation_energy_with_fermi_level_at_valence_band_top_eV": {"+1": -1.51, "0": 2.15}, "formation_energy_with_fermi_level_in_mid_gap_eV": 0.46, "growth_for_these_energies": {"chemical_potentials_from_elements_at_0_K_eV": {"Ca": -2.35, "Cs": -0.42}, "in_equilibrium_with": ["solid Cs₃(NH₃)₂(NH₂)₃ (structure by analogy)", "solid Cs₃(NH₃)₄H₃ (structure by analogy)", "solid CsCa(NH₂)₃ (structure by analogy)"]}, "unpaired_electrons": {"+1": 0, "0": 1}, "capture_of_a_carrier": {"charge_before": 0, "captures": "hole", "zero_phonon_line_eV": 3.66, "relaxation_energy_eV": 1.03, "mean_phonon_energy_meV": 59, "huang_rhys_factor": null, "classical_barrier_to_nonradiative_capture_eV": 1.67, "emission_peak_if_radiative_eV": 2.63, "emission_width_at_300_K_eV": 0.64}}, "structure": {"cell": {"a": 7.167, "b": 5.336, "c": 9.915}, "sites": [["Cs", "4c", 0.2205, 0.25, 0.071], ["N", "4c", 0.1426, 0.25, 0.376], ["N", "4c", 0.4945, 0.25, 0.7398], ["H", "4c", 0.1252, 0.25, 0.4784], ["H", "4c", 0.1362, 0.25, 0.756], ["H", "4c", 0.2849, 0.25, 0.3667], ["H", "8d", 0.0488, 0.5933, 0.2928]], "relaxed_in": "r²SCAN", "starting_structure": "a calculated one from the Materials Project"}, "ground_state": {"method": "r²SCAN", "program": "our DFT code", "energy_above_hull_meV_per_atom": 0, "magnetic_order": "none"}, "notes_on_the_results": {"notes": ["Aligned by the mean electrostatic potential, HSE06's valence-band top lies 0.62 eV below r²SCAN's, and its conduction-band bottom 0.17 eV above r²SCAN's, whose gap is 3.14 eV with the supercell's settings. Unless it is said below, a deep level stays put while those edges move, so its depth changes by that edge's shift.", "No negative state was found to be stable in the gap (though the crossing (0/−1) lies only 0.20 eV inside the conduction band).", "At a charge of +1, it has 4 N at 2.36 to 2.44 Å and 13 H at 2.77 to 3.16 Å, where Cs had 16 H at 2.94 to 3.40 Å and 7 N at 3.07 to 3.51 Å (of which 3 N are now 3.97 to 4.34 Å away and 3 H are now 3.48 to 4.18 Å away), and lies 1.0 Å off the site, and one H atom has moved 1.6 Å towards the defect's site. At a charge of 0, with one unpaired electron and 63% of the atoms' spin on seven N and one Ca, it has 4 N at 2.38 to 2.53 Å and 13 H at 2.73 to 3.41 Å, where Cs had 16 H at 2.94 to 3.40 Å and 7 N at 3.07 to 3.51 Å (of which 3 N are now 4.45 to 4.63 Å away and 4 H are now 3.42 to 4.45 Å away), and lies 1.2 Å off the site, and one H atom has moved 2.0 Å towards the defect's site.", "At a charge of −1 it or the atoms near it can rearrange, but the best such structure that was found misses being stable by 0.20 eV where it comes nearest: it has 4 N at 2.37 to 3.63 Å and 13 H at 2.67 to 3.47 Å, where Cs had 16 H at 2.94 to 3.40 Å and 7 N at 3.07 to 3.51 Å (of which 3 N are now 4.32 to 4.81 Å away and 4 H are now 3.36 to 4.39 Å away), and lies 1.2 Å off the site, and one H atom has moved 1.9 Å towards the defect's site.", "By these energies the crystal can't form from H₂ and N₂ at 1000 K and 1 bar (−0.71 eV for H and −1.03 eV for N), so the growth that needs the least of those gases is taken, whether or not it is the best.", "At a charge of 0 the defect can capture a hole from the valence-band top, which frees 3.66 eV. The atoms then move, by 6.6 amu^½ Å in mass-weighted distance, and give 1.03 eV to phonons, so the emission peaks at 2.63 eV. Of that relaxation, 0.39 eV is the correction for the cell's size, mostly for the ions' polarisation beyond it. The motion and its forces are only those within the cell. By the forces that set off that motion, the phonons' mean energy is 59 meV, and so the Huang–Rhys factor is 18. That makes the band 0.58 eV wide at half its height in the cold, and 0.64 eV at 300 K. The two states' parabolas cross 1.7 eV up, which is the classical barrier to capture without light. Any error in HSE06's gap passes into these energies. Stiff modes rule the phonons' mean energy, and far softer ones the atoms' motion, so that Huang–Rhys factor can't be trusted. The hole is taken from its band's edge, though by this method it first traps itself in this crystal, by 0.73 eV, which would lower the zero-phonon line by as much. In our tests in GaN, this method's emission peaks were 0.15 to 0.9 eV too low.", "These numbers aren't settled, and are only for information. With the Fermi level at the valence-band top, the formation energy came out at 6.29 eV at a charge of −1.", "With the Fermi level less than 1.51 eV above the valence-band top its energy is below zero, so it would form until it had pushed the Fermi level back.", "Only the nearest neighbours are listed, so longer bonds may be left out. HSE06 often makes so wide a gap too narrow, by a few tenths of an eV or, in the widest, by over 2 eV, so levels may lie further from one edge or both than is given, and one just inside the true gap may be missed. The edges' error also passes into the formation energies of charged states, and of those with a shallow or localised carrier.", "The remaining notes are on the crystal's structure and ground state.", "Learned potentials relaxed some other structures of this formula and put them higher, and DFT didn't calculate them, so one may still be lower."], "on_the_method": {"known_error": "Twenty donors' levels were 0.15 eV from measured ones on average, but the seven deeper than 0.1 eV were 0.4 off and the worst 1.4; formation energies were 0.5 eV off for Schottky and Frenkel pairs, nearly all in halides, and a like calculation of neutral oxygen vacancies was 0.8 eV off."}}, "run_times": {"this_property": ["Our DFT code, r²SCAN single point (32 atoms, 36 k-points): 10 s on 4 vCPUs (Intel Xeon).", "Our DFT code, HSE06 single point with band energies (32 atoms, 18 k-points, bands at 2 k-points): 38 s on 16 vCPUs (AMD EPYC).", "Our DFT code, r²SCAN single point with band energies (32 atoms, 64 k-points, bands at 4 k-points): 4 s on 16 vCPUs (AMD EPYC).", "Our DFT code, r²SCAN DFPT Γ-point phonons, permittivity and Born charges with their ground state (32 atoms, 36 k-points, further k-points of its own for the field's response): 45 s on 16 vCPUs (AMD EPYC).", "pydefect, finite-size charge corrections, 17 runs: 2 to 3 s each on 4 vCPUs, summing to 39 s.", "Its runs, timed or not, include those on the perfect crystal, and any on an element, but not those behind its hull of competing phases."]}}